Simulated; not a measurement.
{"formula": "Li2CePrO2Se2", "space_group": "P4mm", "property": "refractive index and optical absorption", "method": {"name": "r²SCAN by independent particles, moved to HSE06's gap, without excitons, local fields, phonons or spin–orbit coupling", "program": "our DFT code", "known_error": "We have no test on magnets or with 4f electrons held in the core, and in our tests on 54 other crystals with direct gaps over 1.2 eV, it missed the refractive index measured below the gap by 3% on average."}, "notes": ["Spin–orbit coupling, which is left out, splits a partly filled f shell, and may change the gap and this spectrum markedly.", "The onsets share the error of HSE06's gap. We have no test on such magnets, and in our tests on 44 magnetic insulators of 3d metals HSE06 missed the measured gap by 0.7 eV on average.", "The remaining notes are on the crystal's structure and ground state.", "Pr is calculated as trivalent, with its 4f electrons held in the core, so their moment and levels are left out. Its PAW file is pslibrary's, regenerated with an added f projector that was set by agreement with VASP.", "r²SCAN can choose the wrong magnetic order, or give one to a crystal that really has none."], "caution": "Some of these results are doubtful; see the notes after them.", "values": {"refractive_index_at_long_wavelengths": 2.11, "electronic_permittivity": 4.44, "refractive_index_at_589_nm": 2.16, "refractive_index_at_589_nm_by_polarisation": {"across c": 2.18, "along c": 2.12}, "birefringence_at_long_wavelengths": 0.067, "birefringence_at_589_nm": 0.075, "abbe_number": 25, "onset_of_direct_absorption_at_1_per_μm_eV": 2.9, "onset_above_band_gap_eV": 0.13, "onset_of_direct_absorption_at_10_per_μm_eV": 5.91, "direct_absorption_at_589_nm_per_μm": 0, "efficiency_of_an_ideal_solar_cell_0.5_μm_thick_by_direct_absorption_percent": 4.6}, "structure": {"cell": {"a": 4.056, "c": 9.045}, "sites": [["Li", "2c", 0.5, 0, 0], ["Ce", "1a", 0, 0, 0.3671], ["Pr", "1b", 0.5, 0.5, 0.6326], ["O", "2c", 0.5, 0, 0.4977], ["Se", "1a", 0, 0, 0.8263], ["Se", "1b", 0.5, 0.5, 0.1691]], "relaxed_in": "r²SCAN", "starting_structure": "a calculated one from the Open Quantum Materials Database"}, "ground_state": {"method": "r²SCAN", "program": "our DFT code", "energy_above_hull_meV_per_atom": 0, "magnetic_order_without_the_4f_moments_of_Pr": "antiferromagnetic", "kind_of_order_is_decided_in_this_method": false}, "notes_on_the_results": {"notes": ["Every transition is moved up by 1.97 eV, which makes the least direct gap 2.77 eV, as in HSE06. That is also its band gap.", "The transition across r²SCAN's least direct gap is forbidden or nearly so: its Kane energy 2|p|²/m is under 0.01 eV. No transition at that point up to 3.0 eV higher has a mean Kane energy of 1 eV.", "Some polarisation reaches 1 per μm at 2.86 eV, and at 3.56 eV all of them do, a spread of 0.70 eV. By axis, it is first reached at 2.88 eV across c and 3.03 eV along c. In between, the strongest absorption falls back to 0.96 per μm, at 3.26 eV.", "Up to 10 eV, the mean ε₂, smoothed by 0.1 eV, has peaks of 0.26 at 3.5 eV, 7.2 at 6.7 eV and 7.8 at 8.9 eV.", "Sunlight (AM1.5G) offers 3.3 mA/cm² above the band gap of 2.77 eV, of which a film 500 nm thick on a mirror, with no reflection at its front, absorbs 2.0. With only the radiative loss of a perfect absorber with that gap, a film's efficiency would be 4.6%. That is as uncertain as the absorption near the edge.", "The shift exceeds the gap that it corrects, so the strength of the absorption near the edge is uncertain. Where that absorption is strong, the index is uncertain too, even at long wavelengths. In a magnet one shift for all transitions is crude, and those within an ion's own shell, which colour many such crystals, are missing. Its magnetic order, with its orbitals, has less symmetry than the given structure, and so adds to any difference between polarisations. Domains, or warmth, would average that part out. The 4f electrons of Pr are held in the core, so every transition from or to them is missing, and the real crystal can absorb light below these onsets. r²SCAN misplaces the f levels of Ce, so the transitions from or to them are unreliable.", "The order of its spins splits polarisations that the given structure makes alike, so the spread of the onsets is unsure, and the birefringence may owe something to that order.", "The remaining notes are on the crystal's structure and ground state.", "r²SCAN leaves the 4f electron of trivalent Ce at the Fermi level, which can make an insulator a metal. A partly filled 4f shell has several states in r²SCAN, and a calculation can end in one that is up to 0.1 eV per atom above the lowest. Pr's filled 4f level can really lie above the anions' bands, and narrow the gap greatly.", "The magnetic order is undecided, since the states that were compared may fill their orbitals differently.", "In its magnetic order, a distortion shifts atoms by up to 0.01 Å, which is averaged out in the structure that is given.", "Beside the open 4f shell of trivalent Ce, the gap in r²SCAN usually opens at the 4f levels, and one of this size was typically a third of HSE06's in our tests."]}, "run_times": {"this_property": ["Our DFT code, HSE06 single point with band energies (32 atoms, 3×3×3 k-mesh, bands at 5 k-points, spin-polarised): 57 min on 32 vCPUs (Intel Xeon).", "Our DFT code, r²SCAN single point with independent-particle optics, 2 runs (32 atoms, 72 k-points, spin-polarised): 12 min (1 k-point for the optics, 112 empty bands) and 48 min (185 empty bands, k·p interpolation between the k-points) on 16 vCPUs (Intel Xeon).", "Together these used 46 vCPU-hours."]}}